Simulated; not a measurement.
{"material": "In(101) on V-ended VB₂(0001) (aluminium diboride structure)", "family": "metal films on borides", "design": {"metal": "In(101)", "substrate": "VB2(0001):V"}, "interface": "In(101) on V-ended VB₂(0001) (aluminium diboride structure)", "metal_structure": "body-centred tetragonal", "model": "A clean film on a clean face, at 0 K. It is strained to a common cell with at least six of its atoms to a layer, and never to a smaller one or a multiple of that, even where the two lattices match, so it usually meets the face at many different sites. The work of adhesion is the work to part them, or twice the metal's surface energy if that is less. The contact angle follows from it by the Young–Dupré equation.", "method": "r²SCAN+rVV10 with PAW at 450 eV, in the DFT code. The learned potential PET-MAD searched for the face's reconstruction and the film's placing, and DFT relaxed the lowest that it found, with the ceramic's lower half held and the film's outer layers rigid. There is no dipole correction. Each material's crystal and surface energy, and an insulator's band edges, were calculated once beforehand, and aren't among this design's timed runs.", "check_against_measurements": {"summary": "The work of adhesion was compared with published wetting, mostly read at second hand (Samsonov 1973, Passerone 2006 and 2007, and others). Nearly all is of liquid drops, whose works were divided by 0.78, the median ratio of the liquids' measured tensions to the calculated surface energies. On 18 pairs, changes were 1.21 J/m² off, against 1.36 for predicting none. All 18 were calculated to wet fully, though 13 were measured at over 90°, perhaps on oxidised faces. Each value is then twice the metal's surface energy, whatever the substrate. With one disputed pair, Cu on TiB₂, the method is no better than predicting no change. The height is unchecked. Those pairs are all on TiB₂, ZrB₂ and HfB₂, so the other borides are unchecked, as are films of Sb, Bi and compounds.", "properties": {"work of adhesion": {"bar": "missed, with an error in a change of 1.21 J/m² where at most 0.45 was allowed, and 55% of signs right where 80% were needed", "least_change_taken_as_resolved": "1.3 J/m²"}}}, "caution": "Some of these results are doubtful; see the notes after them.", "work_of_adhesion_J_per_m2": 1.03, "work_to_part_J_per_m2": 3.13, "work_to_part_before_sides_relax_J_per_m2": 3.31, "work_to_part_by_PET_MAD_J_per_m2": 2.98, "given_back_as_sides_relax_J_per_m2": {"film": 0.15, "ceramic": 0.03}, "contact_angle_degrees": 0, "metal_surface_energy_J_per_m2": 0.52, "ceramic_surface_energy_mean_of_both_faces_J_per_m2": 3.79, "first_layer_above_highest_ceramic_atom_angstrom": 2.23, "first_layer_to_nearest_ceramic_atom": {"In–B": {"least_angstrom": 3.6, "mean_angstrom": 3.63, "film_atoms": 7, "film_atoms_near_the_least": 7, "near_means_within_angstrom": 0.35}, "In–V": {"least_angstrom": 2.72, "mean_angstrom": 2.76, "film_atoms": 7, "film_atoms_near_the_least": 7, "near_means_within_angstrom": 0.35}}, "in_the_top_angstrom_of_a_cell_of_the_bare_face": "1 V", "area_angstrom2": 69.4, "film_principal_strains": [0.0479, -0.0043], "angle_as_laid_between_film_shortest_in_plane_bond_and_face_shortest_repeat_degrees": 19.1, "k_mesh": [3, 3, 1], "structure_relaxed_by_PET_MAD": {"cell_angstrom": [[8.95, 0.0, 0.0], [-4.475, 7.751, 0.0], [0.0, 0.0, 28.682]], "elements": ["B", "B", "B", "B", "B", "B", "B", "B", "B", "B", "B", "B", "B", "B", "B", "B", "B", "B", "V", "V", "V", "V", "V", "V", "V", "V", "V", "B", "B", "B", "B", "B", "B", "B", "B", "B", "B", "B", "B", "B", "B", "B", "B", "B", "B", "V", "V", "V", "V", "V", "V", "V", "V", "V", "B", "B", "B", "B", "B", "B", "B", "B", "B", "B", "B", "B", "B", "B", "B", "B", "B", "B", "V", "V", "V", "V", "V", "V", "V", "V", "V", "In", "In", "In", "In", "In", "In", "In", "In", "In", "In", "In", "In", "In", "In", "In", "In", "In", "In", "In", "In", "In", "In", "In", "In", "In", "In", "In", "In"], "positions_angstrom": [[0.0, 1.723, 5.5], [-1.492, 4.307, 5.5], [-2.983, 6.89, 5.5], [2.984, 1.723, 5.5], [1.492, 4.307, 5.5], [0.0, 6.89, 5.5], [5.967, 1.723, 5.5], [4.475, 4.307, 5.5], [2.984, 6.89, 5.5], [1.492, 0.862, 5.5], [0.0, 3.446, 5.5], [-1.492, 6.029, 5.5], [4.475, 0.862, 5.5], [2.984, 3.446, 5.5], [1.492, 6.029, 5.5], [7.459, 0.862, 5.5], [5.967, 3.446, 5.5], [4.475, 6.029, 5.5], [-0.0, 0.0, 7.028], [-1.492, 2.584, 7.028], [-2.984, 5.168, 7.028], [2.983, 0.0, 7.028], [1.492, 2.584, 7.028], [-0.0, 5.168, 7.028], [5.967, 0.0, 7.028], [4.475, 2.584, 7.028], [2.983, 5.168, 7.028], [-0.0, 1.722, 8.507], [-1.492, 4.306, 8.507], [-2.983, 6.89, 8.507], [2.983, 1.722, 8.507], [1.492, 4.306, 8.507], [-0.0, 6.89, 8.507], [5.967, 1.722, 8.507], [4.475, 4.306, 8.507], [2.983, 6.89, 8.507], [1.492, 0.861, 8.507], [-0.0, 3.445, 8.507], [-1.492, 6.029, 8.507], [4.475, 0.861, 8.507], [2.983, 3.445, 8.507], [1.492, 6.029, 8.507], [7.458, 0.861, 8.507], [5.967, 3.445, 8.507], [4.475, 6.029, 8.507], [-0.003, -0.003, 9.993], [-1.494, 2.584, 10.002], [-2.981, 5.166, 10.002], [2.988, -0.002, 9.993], [1.492, 2.589, 9.993], [0.002, 5.168, 10.007], [5.967, -0.001, 10.007], [4.478, 2.586, 10.002], [2.984, 5.17, 10.007], [-0.005, 1.723, 11.533], [-1.488, 4.303, 11.551], [-2.979, 6.886, 11.529], [2.987, 1.728, 11.529], [1.493, 4.309, 11.556], [0.002, 6.889, 11.556], [5.963, 1.723, 11.551], [4.478, 4.311, 11.552], [2.982, 6.89, 11.556], [1.492, 0.862, 11.498], [0.0, 3.445, 11.557], [-1.485, 6.027, 11.553], [4.475, 0.863, 11.556], [2.983, 3.454, 11.552], [1.492, 6.03, 11.579], [7.454, 0.858, 11.555], [5.967, 3.446, 11.566], [4.477, 6.03, 11.555], [4.51, 7.765, 12.887], [7.452, 2.566, 12.926], [5.99, 5.173, 12.924], [-1.519, 7.771, 12.888], [1.494, 2.549, 12.887], [-0.003, 5.154, 12.956], [1.482, 7.763, 12.956], [4.46, 2.599, 12.924], [3.001, 5.173, 12.956], [1.486, 0.869, 15.141], [4.532, 4.418, 15.228], [1.565, 3.979, 15.199], [-0.325, 6.993, 15.203], [-1.423, 4.205, 15.236], [3.231, 7.122, 15.198], [5.843, 1.721, 15.23], [-1.028, 2.966, 17.893], [2.2, 4.19, 17.998], [-0.35, 6.351, 18.005], [-2.928, 8.57, 17.991], [5.46, 5.285, 17.9], [2.79, 7.484, 18.013], [4.654, 1.986, 17.922], [-0.419, 1.271, 20.483], [2.778, 2.378, 20.483], [0.22, 4.593, 20.483], [-2.337, 6.808, 20.483], [5.974, 3.486, 20.483], [3.417, 5.7, 20.483], [0.86, 7.915, 20.483], [0.798, 2.927, 23.182], [3.994, 4.034, 23.182], [1.437, 6.249, 23.182], [-1.12, 8.463, 23.182], [-1.76, 5.142, 23.182], [4.633, 7.356, 23.182], [6.551, 1.82, 23.182]]}, "structure_relaxed_by_DFT": {"cell_angstrom": [[8.95, 0.0, 0.0], [-4.475, 7.751, 0.0], [0.0, 0.0, 28.682]], "elements": ["B", "B", "B", "B", "B", "B", "B", "B", "B", "B", "B", "B", "B", "B", "B", "B", "B", "B", "V", "V", "V", "V", "V", "V", "V", "V", "V", "B", "B", "B", "B", "B", "B", "B", "B", "B", "B", "B", "B", "B", "B", "B", "B", "B", "B", "V", "V", "V", "V", "V", "V", "V", "V", "V", "B", "B", "B", "B", "B", "B", "B", "B", "B", "B", "B", "B", "B", "B", "B", "B", "B", "B", "V", "V", "V", "V", "V", "V", "V", "V", "V", "In", "In", "In", "In", "In", "In", "In", "In", "In", "In", "In", "In", "In", "In", "In", "In", "In", "In", "In", "In", "In", "In", "In", "In", "In", "In", "In", "In"], "positions_angstrom": [[0.0, 1.723, 5.5], [-1.492, 4.307, 5.5], [-2.983, 6.89, 5.5], [2.984, 1.723, 5.5], [1.492, 4.307, 5.5], [0.0, 6.89, 5.5], [5.967, 1.723, 5.5], [4.475, 4.307, 5.5], [2.984, 6.89, 5.5], [1.492, 0.862, 5.5], [0.0, 3.446, 5.5], [-1.492, 6.029, 5.5], [4.475, 0.862, 5.5], [2.984, 3.446, 5.5], [1.492, 6.029, 5.5], [7.459, 0.862, 5.5], [5.967, 3.446, 5.5], [4.475, 6.029, 5.5], [-0.0, 0.0, 7.028], [-1.492, 2.584, 7.028], [-2.984, 5.168, 7.028], [2.983, 0.0, 7.028], [1.492, 2.584, 7.028], [-0.0, 5.168, 7.028], [5.967, 0.0, 7.028], [4.475, 2.584, 7.028], [2.983, 5.168, 7.028], [0.0, 1.722, 8.507], [-1.492, 4.306, 8.507], [-2.983, 6.89, 8.507], [2.983, 1.722, 8.507], [1.492, 4.306, 8.507], [0.0, 6.89, 8.507], [5.967, 1.722, 8.507], [4.475, 4.306, 8.507], [2.983, 6.89, 8.507], [1.492, 0.861, 8.507], [0.0, 3.445, 8.507], [-1.492, 6.029, 8.507], [4.475, 0.861, 8.507], [2.983, 3.445, 8.507], [1.492, 6.029, 8.507], [7.458, 0.861, 8.507], [5.967, 3.445, 8.507], [4.475, 6.029, 8.507], [-0.004, -0.003, 10.005], [-1.496, 2.584, 10.013], [-2.981, 5.163, 10.013], [2.987, -0.002, 10.004], [1.491, 2.588, 10.005], [0.001, 5.166, 10.015], [5.965, -0.001, 10.015], [4.478, 2.587, 10.013], [2.984, 5.168, 10.015], [-0.007, 1.72, 11.528], [-1.489, 4.3, 11.554], [-2.98, 6.884, 11.528], [2.985, 1.727, 11.527], [1.492, 4.309, 11.548], [0.003, 6.886, 11.547], [5.96, 1.721, 11.553], [4.478, 4.311, 11.554], [2.98, 6.887, 11.547], [1.491, 0.86, 11.495], [-0.002, 3.442, 11.551], [-1.483, 6.025, 11.546], [4.474, 0.862, 11.55], [2.981, 3.453, 11.545], [1.492, 6.027, 11.567], [7.451, 0.853, 11.545], [5.967, 3.444, 11.568], [4.477, 6.027, 11.551], [4.498, 7.759, 12.868], [7.457, 2.551, 12.908], [5.993, 5.18, 12.909], [-1.512, 7.766, 12.867], [1.487, 2.558, 12.868], [0.001, 5.152, 12.935], [1.478, 7.755, 12.934], [4.448, 2.598, 12.907], [2.996, 5.174, 12.935], [1.494, 0.858, 15.094], [4.563, 4.467, 15.203], [1.616, 4.027, 15.155], [-0.304, 6.922, 15.15], [-1.39, 4.148, 15.198], [3.168, 7.137, 15.155], [5.782, 1.709, 15.197], [-1.085, 3.001, 17.911], [2.165, 4.257, 17.972], [-0.399, 6.388, 17.974], [-2.965, 8.65, 17.944], [5.439, 5.349, 17.901], [2.736, 7.54, 17.969], [4.619, 2.067, 17.899], [-0.403, 1.247, 20.436], [2.793, 2.354, 20.436], [0.236, 4.569, 20.436], [-2.321, 6.783, 20.436], [5.99, 3.461, 20.436], [3.433, 5.676, 20.436], [0.875, 7.89, 20.436], [0.813, 2.902, 23.136], [4.01, 4.01, 23.136], [1.453, 6.224, 23.136], [-1.105, 8.439, 23.136], [-1.744, 5.117, 23.136], [4.649, 7.332, 23.136], [6.567, 1.795, 23.136]]}, "work_of_adhesion_is_capped": "The calculated work to part is larger than the metal's own work of cohesion, so the work of adhesion is the latter. The work to part is the interface's, and a margin of under about 0.1 J/m² doesn't settle which would break first.", "notes_on_the_results": {"warnings": ["The first layer's atoms have moved sideways against one another by 1.2 Å in rms, so that layer has turned or rearranged under the rest of the film, and the results are for that structure. In PET-MAD this placing takes 2.98 J/m² to part, against a median of 2.96 for all 16."]}, "run_times": ["search of a film's placings with PET-MAD (109 atoms): 56 s on 16 vCPUs (Intel Xeon).", "r²SCAN+rVV10 relaxation of a slab, 6 runs (28 to 109 atoms): 24 to 332 s each on 16 vCPUs (AMD EPYC, Intel Xeon)."]}